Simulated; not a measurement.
{"formula": "NaZn2GaSe4", "space_group": "I-42m", "property": "Bader charges", "method": {"name": "r²SCAN+rVV10, with Bader's analysis of the density", "program": "our DFT code", "known_error": "In our tests on over 100 crystals, our DFT code's and VASP's mean charges of an element differed by 0.01 e in the median, and by about 0.3 e at most, in perchlorates, where our DFT code's match a calculation with all the electrons."}, "notes": ["A Bader charge is not an oxidation state: in a salt it's usually smaller, and in an alloy it also counts how the atoms share the space.", "Our own script averages the atoms' charges, and gives any maximum of the density on a bond between two like atoms of a non-metal or metalloid to those atoms.", "The remaining notes are on the crystal's structure and ground state.", "The gap in r²SCAN+rVV10 is typically 20 to 30% too narrow, by our tests."], "structure": {"cell": {"a": 5.969, "c": 10.908}, "sites": [["Na", "2a", 0, 0, 0], ["Zn", "4d", 0, 0.5, 0.25], ["Ga", "2b", 0, 0, 0.5], ["Se", "8i", 0.2269, 0.2269, 0.3673]], "relaxed_in": "r²SCAN+rVV10", "starting_structure": "a calculated one, made by putting other elements into a structure from the Materials Project or the Crystallography Open Database and relaxing it with the learned potential PET-OMat"}, "values": {"mean_charges_e": {"Na": 0.83, "Zn": 0.84, "Ga": 1.11, "Se": -0.91}, "mean_basin_volumes_Å3": {"Na": 9.6, "Zn": 15.3, "Ga": 14.4, "Se": 34.9}}, "ground_state": {"method": "r²SCAN+rVV10", "program": "our DFT code", "energy_above_hull_meV_per_atom": 54, "magnetic_order": "none"}, "run_times": {"this_property": ["Our DFT code, r²SCAN+rVV10 single point with Bader charges (8 atoms, 200 k-points): 31 s on 4 vCPUs (Intel Xeon)."]}}